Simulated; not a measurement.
{"formula": "Sc3TlC", "space_group": "Pm-3m", "property": "phonon-limited electrical resistivity", "method": {"name": "An attempt at harmonic phonons and their coupling to the electrons by linear response in r²SCAN, without spin–orbit coupling, and then at the Boltzmann equation, whose result our own script scales to the converged plasma energy", "program": "dft", "known_error": "In our tests it gave 0.35 to 1.6 times the measured resistivities of 37 compounds, and typically 0.85 times. Those runs had passed the checks that this one failed."}, "notes": ["The DFT code relaxed the crystal again in r²SCAN, where its volume is the same. Linear response gave its harmonic phonons and their coupling to the electrons, on a mesh that stands for a supercell 14 Å wide. The electrons' smearing of 0.4 eV, with which the phonons were calculated, can hide a weak charge-density wave. For the sums over the Fermi surface, the phonons and their coupling were interpolated onto a much denser mesh.", "Spin–orbit coupling is left out, which may matter with Tl."], "caution": "Some of these results are doubtful; see the notes after them.", "values": {"resistivity_300K_microohm_cm": null}, "structure": {"cell": {"a": 4.536}, "sites": [["Sc", "3c", 0, 0.5, 0.5], ["Tl", "1a", 0, 0, 0], ["C", "1b", 0.5, 0.5, 0.5]], "relaxed_in": "r²SCAN", "starting_structure": "a calculated one from the Materials Project"}, "ground_state": {"method": "r²SCAN", "program": "dft", "energy_above_hull_meV_per_atom": 0, "magnetic_order": "none"}, "notes_on_the_results": {"notes": ["No value is given. It is a semimetal or a poor metal, with a plasma energy of 0.5 eV in r²SCAN, whose few carriers depend too much on the functional and the mesh.", "The run's numbers follow all the same. They may be far off.", "By the Boltzmann equation, phonons give a perfect crystal 31.4 μΩ cm at 300 K.", "Carriers, in r²SCAN: a plasma energy of 0.47 eV, 0.04 states per eV per atom at the Fermi level, and a root mean square speed of 0.19 × 10⁶ m/s. The density of states is averaged over much less than 0.1 eV, and a mean over that range differs from it.", "Scattering: λ = 0.01, and λ_tr = 0.01 with each collision counted by how much it turns the current. Half of λ_tr comes from phonons under 16.0 meV. The lifetime, by Drude's formula, is 703 fs.", "In μΩ cm, the resistivity is 1207 λ_tr over the square of the plasma energy in eV, times 0.91 for how fully 300 K excites the phonons, and times 0.72 for the rest: the current favours the states that scatter least, and the bands change within kT of the Fermi level. With only the temperature and the phonons' excitation changed, as in Ziman's formula, it rises by 0.387% per K at 300 K, and falls to 4.67 μΩ cm at 77 K, where that formula errs high. Half of the resistivity at 77 K comes from phonons under 14.9 meV.", "The mean free path, weighted by the current, is 167 nm. A square wire 8 nm wide along an edge of the cubic cell would have 525 μΩ cm, if its walls scatter every electron diffusely. That isn't converged, so it isn't among the values.", "By Drude's formula, the resistivity is scaled from the plasma energy on the Fermi surface's mesh to the converged one. The mean free path isn't scaled, and its change with the mesh isn't given. With an eighth of the points on the mesh for the Fermi surface, the resistivity comes out 39% higher, and the wire's differs by 45%. That is usually mostly the coarser mesh's own error, and no error bar. The density of states on the mesh for the Fermi surface is 14% above the converged one, so λ is probably about as much too high. The figure that is given for the states at the Fermi level is the converged one, and not the mesh's. The phonons' own mesh wasn't refined. The phonons were calculated directly at none of the wavevectors that would double the primitive cell, so an instability there could be missed.", "The remaining notes are on the crystal's structure and ground state.", "The ground state's bands, in r²SCAN, touch or overlap only slightly, and that functional can close a real gap."]}, "run_times": {"this_property": ["r²SCAN single point, 2 runs (5 atoms): 3 s (5×5×5 k-mesh) and 6 s (11×11×11 k-mesh) on 4 vCPUs.", "r²SCAN relaxation (5 atoms, 500 k-points, 2 steps): 9 s on 4 vCPUs (AMD EPYC 7R13).", "r²SCAN DFPT electron–phonon coupling with its ground state, Boltzmann resistivity and Eliashberg equations (5 atoms, 9×9×9 k-mesh, 3×3×3 q-mesh, 22×22×22 fine k- and q-mesh): 12 min on 16 vCPUs (AMD EPYC).", "Together these used 3.1 vCPU-hours."]}}